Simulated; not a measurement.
{"material": "amorphous Ga₀.₅Hf₀.₅O₁.₅N₀.₁₇ on GaN", "family": "amorphous insulators on GaN and silicon carbide", "design": {"channel": "GaN", "host": "Hf", "guest": "Ga", "share": 0.5, "nitrogen": 0.1}, "what": "one cell of amorphous Ga₀.₅Hf₀.₅O₁.₅N₀.₁₇", "formula": "Ga21Hf21N7O63", "method": "Quenched from the melt with the learned potential PET-MAD, which also gave the vibrations, and relaxed with its cell in r²SCAN (our DFT code). The gap with vibrations is from one snapshot, so its difference from the gap at rest is noisy. A gap is at Γ. It passes over one filled level for every 20 anions, and up to as many empty ones that are spread over fewer than ten atoms. The optical permittivity is from r²SCAN in VASP.", "check_against_measurements": {"summary": "Barriers for holes were compared with 18 photoemission values from three groups, mostly of simple oxides on GaN. A change of insulator within one group's values was 0.63 eV off, against 1.03 eV for predicting no change, but among the metal oxides alone it was hardly better than predicting no change. Barriers for electrons failed the same check (1.6 eV off, no better than no change), and oxynitrides, the interface's own dipole and the other properties are unchecked.", "properties": {"barrier for holes": {"bar": "missed, with an error in a change of 0.63 eV, where 0.5 was allowed and predicting no change gives 1.03", "least_change_taken_as_resolved": "0.65 eV"}}, "failed": {"barrier for electrons": "an error in a change of 1.63 eV, against a bar of 0.50 and 1.60 for predicting no change"}}, "known_limit": "Against 12 measured cases on GaN and SiC, ten of this method's conduction edges were within about 0.8 eV, as often high as low. MgO's was about 3 eV too low, and that of an oxide of Al and Ti 1.5 eV too high. So a change in the barrier for electrons between insulators was no better than predicting none.", "caveats": ["By our own rule, a cell is partly crystallised if its cations' strongest Bragg peak is over half a perfect crystal's. Glassy ones have 0.15 to 0.4 of it, and some lie between.", "The hybrid's gaps of these glasses can miss those of real films by about 2 eV either way. Silica's is 9.9 eV against a measured 8.9 (Afanas'ev and Stesmans, 2000), and MgO's barriers on GaN are 2.3 eV for holes and 0.1 for electrons, against a measured 1.2 and 2.8 (Supardan and colleagues, 2019)."], "quench_ps": 14.4, "partly_crystallised": false, "density_g_cm3": 7.04, "optical_permittivity_zz": 3.879, "gap_ev": {"r2scan": 3.218, "hse06": 4.171, "dielectric_dependent_pbe0": 4.975, "dielectric_dependent_pbe0_with_vibrations": 4.929}, "cations": {"Ga": {"anions_around": 4.238, "median_bond_angstrom": 1.89}, "Hf": {"anions_around": 5.905, "median_bond_angstrom": 2.104}}, "largest_force_left_ev_angstrom": 0.037, "structure_from_learned_potential": {"lattice_angstrom": [[11.423, 0.0, 0.0], [0.0, 11.423, 0.0], [0.0, 0.0, 11.423]], "sites_fractional": [["N", 0.7638, 0.8254, 0.6828], ["O", 0.4273, 0.0806, 0.2453], ["Hf", 0.2105, 0.5603, 0.531], ["Hf", 0.996, 0.1668, 0.1462], ["Ga", 0.7808, 0.8525, 0.9786], ["O", 0.9043, 0.2981, 0.7162], ["O", 0.6954, 0.321, 0.6599], ["Ga", 0.0255, 0.8603, 0.1215], ["Ga", 0.4729, 0.3572, 0.1825], ["O", 0.5087, 0.7061, 0.779], ["Ga", 0.4435, 0.4852, 0.4046], ["O", 0.4926, 0.3652, 0.79], ["O", 0.8586, 0.5855, 0.0306], ["Ga", 0.2275, 0.5267, 0.974], ["Ga", 0.663, 0.0701, 0.8422], ["Ga", 0.5316, 0.2945, 0.9276], ["Hf", 0.8906, 0.9447, 0.6963], ["O", 0.3435, 0.2298, 0.6719], ["Ga", 0.8626, 0.6934, 0.6447], ["O", 0.3156, 0.3162, 0.181], ["O", 0.4373, 0.1821, 0.0076], ["O", 0.3599, 0.6144, 0.4368], ["Hf", 0.945, 0.4078, 0.3364], ["Hf", 0.3, 0.7811, 0.0649], ["O", 0.6948, 0.1926, 0.4585], ["O", 0.7002, 0.7202, 0.9286], ["O", 0.1511, 0.5087, 0.1199], ["Ga", 0.827, 0.6688, 0.1711], ["O", 0.3356, 0.5082, 0.6829], ["O", 0.2548, 0.1187, 0.8952], ["O", 0.0917, 0.2856, 0.0525], ["O", 0.9234, 0.0868, 0.2898], ["O", 0.6942, 0.1206, 0.1985], ["O", 0.4037, 0.8867, 0.9418], ["Hf", 0.5982, 0.459, 0.6811], ["Hf", 0.818, 0.2027, 0.5889], ["Hf", 0.5635, 0.1062, 0.341], ["O", 0.1344, 0.6857, 0.4355], ["O", 0.2323, 0.1728, 0.3639], ["O", 0.1461, 0.1984, 0.5635], ["O", 0.1563, 0.3169, 0.7811], ["Ga", 0.9811, 0.0378, 0.9382], ["O", 0.9284, 0.2834, 0.4674], ["O", 0.2716, 0.0074, 0.6731], ["N", 0.3213, 0.3981, 0.9382], ["O", 0.6456, 0.9371, 0.9373], ["Hf", 0.2623, 0.2571, 0.0146], ["Hf", 0.0445, 0.1395, 0.4309], ["O", 0.2848, 0.7167, 0.6273], ["O", 0.1241, 0.743, 0.0664], ["Hf", 0.2839, 0.0048, 0.2985], ["O", 0.8979, 0.3828, 0.9207], ["O", 0.4872, 0.7162, 0.0631], ["O", 0.7597, 0.0765, 0.7116], ["O", 0.8671, 0.8746, 0.3969], ["Ga", 0.3515, 0.6555, 0.7622], ["Ga", 0.3994, 0.0445, 0.926], ["N", 0.6905, 0.6501, 0.2605], ["Ga", 0.6543, 0.3427, 0.4191], ["O", 0.5522, 0.2888, 0.3038], ["N", 0.6816, 0.2186, 0.912], ["Hf", 0.137, 0.6391, 0.2481], ["O", 0.4671, 0.5089, 0.2421], ["O", 0.9528, 0.5593, 0.2269], ["O", 0.1183, 0.9762, 0.4067], ["O", 0.2711, 0.9284, 0.148], ["O", 0.0473, 0.7918, 0.2676], ["O", 0.7779, 0.4413, 0.3793], ["O", 0.4941, 0.8841, 0.6214], ["O", 0.356, 0.8929, 0.4022], ["Ga", 0.7879, 0.5901, 0.8834], ["Hf", 0.7058, 0.6056, 0.4411], ["Ga", 0.5531, 0.6355, 0.1814], ["Hf", 0.025, 0.8298, 0.4441], ["O", 0.9936, 0.8184, 0.6208], ["O", 0.871, 0.1452, 0.023], ["Ga", 0.7769, 0.3244, 0.8239], ["Hf", 0.1721, 0.1428, 0.732], ["O", 0.445, 0.1289, 0.4876], ["Ga", 0.3252, 0.3689, 0.77], ["O", 0.2936, 0.6621, 0.9121], ["Ga", 0.5446, 0.791, 0.9232], ["O", 0.6914, 0.6037, 0.6394], ["O", 0.6923, 0.469, 0.8406], ["O", 0.8908, 0.9164, 0.8798], ["Ga", 0.3076, 0.2278, 0.5091], ["Hf", 0.9842, 0.4588, 0.0544], ["O", 0.0224, 0.0687, 0.7869], ["Ga", 0.6179, 0.7651, 0.6547], ["O", 0.2978, 0.686, 0.2093], ["N", 0.574, 0.4628, 0.4946], ["O", 0.504, 0.0729, 0.7993], ["O", 0.0797, 0.5125, 0.9095], ["O", 0.9007, 0.5887, 0.7646], ["O", 0.8779, 0.3358, 0.1702], ["O", 0.8675, 0.6481, 0.4878], ["Hf", 0.7365, 0.2435, 0.0896], ["O", 0.9318, 0.0652, 0.556], ["O", 0.3159, 0.3808, 0.4418], ["O", 0.643, 0.9548, 0.3474], ["Hf", 0.4311, 0.0444, 0.6431], ["Hf", 0.0155, 0.431, 0.7663], ["Ga", 0.2148, 0.3381, 0.3072], ["O", 0.5885, 0.3587, 0.0716], ["O", 0.1267, 0.4748, 0.3614], ["O", 0.0609, 0.2714, 0.2879], ["Hf", 0.405, 0.7727, 0.5054], ["O", 0.573, 0.7203, 0.493], ["N", 0.8495, 0.8368, 0.1298], ["N", 0.06, 0.0155, 0.0785], ["O", 0.0814, 0.4999, 0.6226], ["Hf", 0.7959, 0.9589, 0.2715]]}, "structure_after_r2scan": {"lattice_angstrom": [[11.484, -0.183, 0.292], [-0.183, 11.237, 0.074], [0.292, 0.074, 11.56]], "sites_fractional": [["N", 0.7673, 0.8181, 0.6885], ["O", 0.4284, 0.0891, 0.2471], ["Hf", 0.2201, 0.5783, 0.5342], ["Hf", 0.9898, 0.1612, 0.1467], ["Ga", 0.7788, 0.8468, 0.9834], ["O", 0.8981, 0.3067, 0.7074], ["O", 0.686, 0.3065, 0.6582], ["Ga", 0.0221, 0.8567, 0.1227], ["Ga", 0.476, 0.3531, 0.1864], ["O", 0.5122, 0.721, 0.778], ["Ga", 0.4465, 0.4882, 0.4065], ["O", 0.4909, 0.3645, 0.7952], ["O", 0.8504, 0.5747, 0.0322], ["Ga", 0.2226, 0.5313, 0.9691], ["Ga", 0.6617, 0.0677, 0.8447], ["Ga", 0.5363, 0.2949, 0.9283], ["Hf", 0.8946, 0.9441, 0.6994], ["O", 0.345, 0.2399, 0.666], ["Ga", 0.8581, 0.6837, 0.6476], ["O", 0.317, 0.3191, 0.1796], ["O", 0.4311, 0.1851, 0.0075], ["O", 0.3746, 0.6265, 0.436], ["Hf", 0.9459, 0.3988, 0.3307], ["Hf", 0.3013, 0.7848, 0.0676], ["O", 0.694, 0.1886, 0.4577], ["O", 0.696, 0.7124, 0.9365], ["O", 0.1456, 0.508, 0.1144], ["Ga", 0.8239, 0.6599, 0.1716], ["O", 0.3419, 0.517, 0.6847], ["O", 0.2533, 0.1248, 0.8941], ["O", 0.0865, 0.2851, 0.0485], ["O", 0.917, 0.0804, 0.2927], ["O", 0.6936, 0.1124, 0.1977], ["O", 0.4058, 0.8902, 0.9435], ["Hf", 0.6021, 0.4507, 0.6771], ["Hf", 0.814, 0.2008, 0.5858], ["Hf", 0.5619, 0.1036, 0.3399], ["O", 0.139, 0.6875, 0.432], ["O", 0.2332, 0.1752, 0.3651], ["O", 0.1463, 0.1856, 0.5641], ["O", 0.1542, 0.3208, 0.7721], ["Ga", 0.9774, 0.0354, 0.9389], ["O", 0.9318, 0.2788, 0.4653], ["O", 0.2802, 0.0109, 0.6815], ["N", 0.3112, 0.401, 0.9337], ["O", 0.6479, 0.9329, 0.9399], ["Hf", 0.259, 0.2592, 0.019], ["Hf", 0.0451, 0.1322, 0.4299], ["O", 0.2958, 0.7276, 0.6256], ["O", 0.1267, 0.7432, 0.0701], ["Hf", 0.2829, 0.0046, 0.3007], ["O", 0.8968, 0.3755, 0.9213], ["O", 0.4875, 0.722, 0.0699], ["O", 0.7605, 0.0712, 0.7138], ["O", 0.8536, 0.8704, 0.4], ["Ga", 0.3573, 0.6643, 0.7613], ["Ga", 0.3932, 0.049, 0.9249], ["N", 0.6849, 0.6464, 0.2666], ["Ga", 0.6547, 0.3416, 0.4197], ["O", 0.5671, 0.2901, 0.2974], ["N", 0.6816, 0.2151, 0.9147], ["Hf", 0.1314, 0.6358, 0.2452], ["O", 0.4661, 0.5065, 0.2445], ["O", 0.9474, 0.5545, 0.2219], ["O", 0.1118, 0.9692, 0.3987], ["O", 0.2705, 0.9341, 0.1501], ["O", 0.0335, 0.7825, 0.2674], ["O", 0.7855, 0.4429, 0.3898], ["O", 0.5046, 0.9058, 0.6131], ["O", 0.3627, 0.8966, 0.3983], ["Ga", 0.7852, 0.5857, 0.8882], ["Hf", 0.7159, 0.6086, 0.4449], ["Ga", 0.5515, 0.64, 0.1853], ["Hf", 0.0083, 0.8139, 0.4433], ["O", 0.9948, 0.8216, 0.6199], ["O", 0.8672, 0.1375, 0.0243], ["Ga", 0.7786, 0.3225, 0.8236], ["Hf", 0.1737, 0.1447, 0.7333], ["O", 0.4426, 0.1394, 0.4844], ["Ga", 0.3256, 0.3742, 0.7705], ["O", 0.2973, 0.6697, 0.9118], ["Ga", 0.5459, 0.792, 0.9261], ["O", 0.7157, 0.5816, 0.6281], ["O", 0.6924, 0.4637, 0.8367], ["O", 0.8922, 0.909, 0.8811], ["Ga", 0.3039, 0.2317, 0.5063], ["Hf", 0.9821, 0.4549, 0.0506], ["O", 0.0199, 0.0726, 0.7871], ["Ga", 0.6179, 0.7914, 0.6553], ["O", 0.2938, 0.6839, 0.209], ["N", 0.5716, 0.4613, 0.4945], ["O", 0.5061, 0.0785, 0.8006], ["O", 0.0782, 0.5159, 0.9053], ["O", 0.9033, 0.5892, 0.7703], ["O", 0.8758, 0.3272, 0.1723], ["O", 0.8827, 0.6578, 0.4845], ["Hf", 0.736, 0.2402, 0.0887], ["O", 0.9286, 0.0624, 0.5569], ["O", 0.309, 0.3892, 0.4405], ["O", 0.631, 0.9464, 0.3496], ["Hf", 0.4355, 0.0645, 0.6463], ["Hf", 0.0165, 0.4334, 0.7645], ["Ga", 0.2138, 0.3395, 0.3062], ["O", 0.5898, 0.3569, 0.07], ["O", 0.1192, 0.4707, 0.3501], ["O", 0.0638, 0.2607, 0.2821], ["Hf", 0.4216, 0.7853, 0.5036], ["O", 0.5857, 0.7212, 0.5097], ["N", 0.8462, 0.8312, 0.1304], ["N", 0.0565, 0.0139, 0.074], ["O", 0.0888, 0.5092, 0.6237], ["Hf", 0.7885, 0.9502, 0.2747]]}, "run_times": ["r²SCAN and HSE06 on the channel's crystal in our DFT code (4 atoms): 11 s on 16 vCPUs (Intel Xeon).", "melt, quench and vibrations of the glass with PET-MAD, 6 runs (112 atoms): 1,540 to 2,683 s each on 4 vCPUs (AMD EPYC, Intel Xeon).", "r²SCAN relaxation of the glass in our DFT code, 6 runs (112 atoms): 340 to 745 s each on 16 vCPUs (AMD EPYC, Intel Xeon).", "levels of the glass in our DFT code, once with HSE06 and twice with dielectric-dependent PBE0, 6 runs (112 atoms): 468 to 1,020 s each on 16 vCPUs (AMD EPYC).", "melt and quench of the insulator on the channel with PET-MAD, 10 runs (294 atoms): 734 to 3,215 s each on 16 vCPUs (AMD EPYC, Intel Xeon).", "r²SCAN relaxation of the stack in our DFT code, 10 runs (384 atoms): 381 to 881 s each on 16 vCPUs (AMD EPYC, Intel Xeon)."]}